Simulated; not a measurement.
{"formula": "AgAu6Zn2", "space_group": "P-62m", "property": "Bader charges", "method": {"name": "r²SCAN, with Bader's analysis of the density", "program": "our DFT code", "known_error": "In our tests on over 100 crystals, our DFT code's and VASP's mean charges of an element differed by 0.01 e in the median, and by about 0.3 e at most, in perchlorates, where our DFT code's match a calculation with all the electrons."}, "notes": ["A Bader charge is not an oxidation state: in a salt it's usually smaller, and in an alloy it also counts how the atoms share the space.", "Our own script averages the atoms' charges, and gives any maximum of the density on a bond between two like atoms of a non-metal or metalloid to those atoms.", "Electrons between the atoms, as in an electride, count as an atom's unless the density has a maximum there.", "The values leave out spin–orbit coupling."], "values": {"mean_charges_e": {"Ag": 0.22, "Au": -0.24, "Zn": 0.6}, "mean_basin_volumes_Å3": {"Ag": 15.1, "Au": 18.6, "Zn": 11.9}}, "structure": {"cell": {"a": 7.721, "c": 2.92}, "sites": [["Ag", "1a", 0, 0, 0], ["Au", "3f", 0.3663, 0, 0], ["Au", "3g", 0.6866, 0, 0.5], ["Zn", "2d", "1/3", "2/3", 0.5]], "relaxed_in": "r²SCAN", "starting_structure": "a calculated one from the Alexandria database"}, "ground_state": {"method": "r²SCAN", "program": "our DFT code", "energy_above_hull_meV_per_atom": 42, "magnetic_order": "none"}, "run_times": {"this_property": ["Our DFT code, r²SCAN single point with Bader charges (9 atoms, 833 k-points): 1.7 min on 4 vCPUs (Intel Xeon)."]}}